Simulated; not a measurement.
{"film": "amorphous SiO₂ with one OH group to six Si", "gas": "CH₄", "method": "Plane-wave PAW DFT in VASP 6.6.1, at Γ, in fixed periodic cells with one neutral molecule or atom of the gas. The learned potential PET-MAD-S 1.6, with D3, proposed the sites and paths, and chose the optimiser's steps. Any structure here was then relaxed on r²SCAN+rVV10's own forces, with a cutoff of 400 eV and VASP's standard PAW datasets for most non-metals. Those settings also gave the vibrations, and leave multiple bonds such as N₂'s about 1% too long. Energies are single points at those structures, with more accurate datasets and a cutoff of 600 eV, in r²SCAN+rVV10, rev-vdW-DF2, PBE0-D3(BJ) and r²SCAN. The last lacks long-range dispersion, and any of them may prefer another site or path than the first's. Spin is assumed to be absent. Energies have no zero-point or thermal term, unless they say so.", "cells": "The film is modelled by 5 periodic cells, with no surface, which were chosen from 12 for a low energy and a wide gap. Each was built from chosen groups, with no dangling bond, by Wooten, Winer and Weaire's bond switching on our own rough springs, at a chosen 2.15 g/cm³, so its chemistry is assumed, and a deposited film has more defects. The learned potential PET-MAD-S 1.6 then relaxed each, with or without a brief anneal, and kept whichever of 60 or more local disturbances lowered it, and r²SCAN+rVV10 relaxed it to zero stress. This case tried 5 of them, with their atoms relaxed again in VASP.", "check_against_measurements": "This case has no verdict of its own. r²SCAN+rVV10's medians, with zero-point energy, were compared with measurements by marks that were set beforehand. For He, Ne, H₂, O₂, Ar and N₂ in plain, melt-quenched amorphous SiO₂ they're 0.07 eV from silica glass's heats of solution on average, and five bind too strongly. That passes the mark of 0.1 eV, but is 64% of their mean size, so it shows little more than that they're small. SiO₂ of ordinary density that was built by bond switching does the same.", "known_errors": "These are in r²SCAN+rVV10, with percentages of the values' mean size. A case's cells scatter by 0.12 eV (33%) on average, as a standard deviation, so a median of five is itself rough. In cells of 22 films, nearly all of light elements, eight k-points, relaxing at the final settings, or single points in a second code (our DFT code) each moved the value by at most 0.006 eV (under 2%) on average, as did eight copies of the cell with one molecule, in the learned potential. A harder search from another seed found a site more than 0.05 eV lower in 1 of 30 cells, by 0.38 eV (57% of that one).", "film_alone": {"atoms_in_a_cell": {"Si": 36, "O": 75, "H": 6}, "density_g_per_cm3": 2.19, "median_gap_at_Γ_eV": {"r²SCAN+rVV10": 6.13, "rev-vdW-DF2": 5.36, "PBE0-D3(BJ)": 8.2, "r²SCAN": 6.26}}, "definitions": "A cell's energy of solution is that of moving one molecule or atom from the vacuum to the lowest site found in that cell, and is negative where it binds. The gas has to stay whole, with no new covalent bond, though it may bind to a metal's ion, and H₂O, NH₃, HF and H₂ to any cation. The potential relaxed it from dozens of starts in each cell, and r²SCAN+rVV10 from the lowest few of those. A real film also has rare sites that cells so small lack, which could hold the first of a gas more tightly. The gas's vibrations are harmonic, with the film held. One whose force constant is negative or under 0.05 eV/Å² is listed as soft, and is raised to that wherever it's used. The film's strain energy is that of its atoms as they stand, with the gas taken away, minus the relaxed film's. Two of the film's atoms count as bonded up to 0.33 Å beyond their covalent radii's sum, but not a metal to a metal, Si or Ge, nor two cations that only share an edge. A bond is listed as broken or made only if their distance also changes by more than 0.5 Å.", "cells_with_a_value": 5, "free_gas_in_r²SCAN+rVV10": {"bonds_Å": [1.09, 1.09, 1.09, 1.09], "wavenumbers_per_cm": [1320, 1320, 1320, 1560, 1560, 3020, 3140, 3140, 3150]}, "median_energy_of_solution_eV": {"r²SCAN+rVV10": -0.31, "rev-vdW-DF2": -0.3, "PBE0-D3(BJ)": -0.32, "r²SCAN": -0.07}, "methods_with_dispersion_agree": {"on_the_sign": true, "spread_eV": 0.02, "as_a_percent_of_r²SCAN+rVV10's": 6}, "r²SCAN+rVV10's_median_with_the_gas's_zero-point_energy_eV": -0.27, "by_cell": {"cell 1": {"energy_above_the_free_gas_eV": {"r²SCAN+rVV10": -0.31, "rev-vdW-DF2": -0.3, "PBE0-D3(BJ)": -0.32, "r²SCAN": -0.07}, "r²SCAN+rVV10": {"zero-point_energy_above_the_free_gas's_eV": 0.04, "gas's_wavenumbers_per_cm": ["soft", "soft", 90, 120, 160, 200, 1310, 1310, 1310, 1540, 1540, 3010, 3120, 3130, 3140], "gas's_bonds_Å": [1.09, 1.092, 1.092, 1.093], "nearest_contacts_Å": "H···O 2.69, H···O 2.76, H···O 2.76, H···O 2.81, H···O 2.88, H···O 3.02", "gas's_Bader_charge": 0.01, "from_its_centre_to_the_untouched_film's_nearest_atom_Å": 3.14, "film's_largest_move_Å": "O 0.03", "film's_strain_energy_eV": 0.0, "film's_bonds_changed": "none", "gas's_atoms_from_its_centre_Å": "C 0.00 0.00 0.00; H -1.01 -0.20 -0.35; H -0.01 0.15 1.08; H 0.39 0.90 -0.49; H 0.63 -0.86 -0.25", "film's_atoms_within_4_Å_of_that_centre": "O -1.97 2.26 1.00; O 0.42 -2.22 2.44; O 2.70 -0.84 2.00; O 0.97 0.82 -3.23; O 2.35 -1.27 -2.37; O -2.23 -1.55 -2.33; O 3.36 1.43 0.76; O -1.43 1.98 -2.98; Si 3.80 -0.10 1.06; Si -3.43 2.02 0.33"}}, "cell 2": {"energy_above_the_free_gas_eV": {"r²SCAN+rVV10": -0.38, "rev-vdW-DF2": -0.35, "PBE0-D3(BJ)": -0.39, "r²SCAN": -0.12}, "r²SCAN+rVV10": {"zero-point_energy_above_the_free_gas's_eV": 0.04, "gas's_wavenumbers_per_cm": ["soft", "soft", 110, 120, 140, 200, 1300, 1310, 1320, 1540, 1540, 3000, 3110, 3130, 3140], "gas's_bonds_Å": [1.091, 1.092, 1.092, 1.095], "nearest_contacts_Å": "H···O 2.73, H···O 2.78, H···O 2.82, H···O 2.90, H···O 2.93, H···O 2.93", "gas's_Bader_charge": 0.01, "from_its_centre_to_the_untouched_film's_nearest_atom_Å": 3.3, "film's_largest_move_Å": "H 0.05", "film's_strain_energy_eV": 0.01, "film's_bonds_changed": "none", "gas's_atoms_from_its_centre_Å": "C 0.00 0.00 0.00; H -0.45 0.99 0.12; H 0.08 -0.49 0.97; H 1.00 0.10 -0.44; H -0.63 -0.61 -0.66", "film's_atoms_within_4_Å_of_that_centre": "O -2.12 -1.91 1.73; O -0.73 1.90 -2.66; O -2.97 0.63 1.66; O 0.98 0.10 -3.37; O 2.50 -0.78 2.38; O 0.84 -3.40 -0.92; O 3.44 -1.16 -0.02; H -3.26 0.41 -1.56; O 1.88 2.25 -2.16; Si -3.29 -0.90 1.29; Si 0.79 1.69 -3.20; O -3.59 -1.00 -0.31; O 0.41 3.71 -0.60; O -0.16 -2.23 -3.05; O 1.66 1.70 2.99"}}, "cell 3": {"energy_above_the_free_gas_eV": {"r²SCAN+rVV10": -0.29, "rev-vdW-DF2": -0.23, "PBE0-D3(BJ)": -0.26, "r²SCAN": -0.01}, "r²SCAN+rVV10": {"zero-point_energy_above_the_free_gas's_eV": 0.06, "gas's_wavenumbers_per_cm": [100, 100, 150, 160, 240, 270, 1310, 1320, 1320, 1540, 1560, 3010, 3110, 3150, 3180], "gas's_bonds_Å": [1.088, 1.089, 1.093, 1.094], "nearest_contacts_Å": "H···O 2.53, H···O 2.55, H···O 2.59, H···O 2.68, H···O 2.70, H···O 2.71", "gas's_Bader_charge": 0.01, "from_its_centre_to_the_untouched_film's_nearest_atom_Å": 3.0, "film's_largest_move_Å": "H 0.94", "film's_strain_energy_eV": 0.03, "film's_bonds_changed": "none", "gas's_atoms_from_its_centre_Å": "C 0.00 0.00 0.00; H -0.07 -0.04 -1.08; H 1.01 0.29 0.29; H -0.23 -0.98 0.41; H -0.71 0.74 0.39", "film's_atoms_within_4_Å_of_that_centre": "O 0.07 -0.94 2.98; O 0.36 2.11 -2.40; O -2.72 -1.30 -1.28; O 2.16 -0.80 -2.43; O 1.10 -2.95 -1.20; O -1.75 0.58 -2.87; O -1.21 1.47 2.91; O -2.48 -2.29 1.14; O 2.23 -2.09 1.82; O 1.64 2.59 1.99; Si 1.39 -2.19 -2.58; Si 1.67 -1.19 3.04; O 3.64 -0.07 -0.45; Si -3.06 0.01 -2.13; Si -1.09 -0.01 3.60; O -0.03 -1.92 -3.29; O 2.36 0.26 3.03; O 1.92 3.29 -0.58; Si 1.82 2.75 -2.11; Si -1.02 1.99 -3.23; Si 3.40 0.13 -2.04; O -3.62 1.18 -1.15"}}, "cell 4": {"energy_above_the_free_gas_eV": {"r²SCAN+rVV10": -0.35, "rev-vdW-DF2": -0.34, "PBE0-D3(BJ)": -0.37, "r²SCAN": -0.12}, "r²SCAN+rVV10": {"zero-point_energy_above_the_free_gas's_eV": 0.03, "gas's_wavenumbers_per_cm": ["soft", "soft", "soft", 100, 140, 160, 1300, 1310, 1310, 1540, 1540, 3000, 3120, 3120, 3130], "gas's_bonds_Å": [1.092, 1.092, 1.092, 1.093], "nearest_contacts_Å": "H···H 2.57, H···O 2.78, H···O 2.82, H···O 2.83, H···O 2.93, H···O 2.99", "gas's_Bader_charge": 0.01, "from_its_centre_to_the_untouched_film's_nearest_atom_Å": 3.34, "film's_largest_move_Å": "O 0.03", "film's_strain_energy_eV": 0.0, "film's_bonds_changed": "none", "gas's_atoms_from_its_centre_Å": "C 0.00 0.00 0.00; H 0.38 0.60 0.83; H 0.83 -0.53 -0.47; H -0.48 0.65 -0.73; H -0.72 -0.73 0.38", "film's_atoms_within_4_Å_of_that_centre": "O -1.38 -1.38 -2.73; O 2.20 2.40 -0.91; H -2.86 1.04 -1.63; O -2.41 0.72 2.45; O 3.57 0.18 -0.46; O -3.67 0.13 0.15; O 1.06 -2.40 -2.72; O -0.05 1.38 3.52; O -2.53 1.57 -2.37; Si -0.06 -1.64 -3.63"}}, "cell 5": {"energy_above_the_free_gas_eV": {"r²SCAN+rVV10": -0.27, "rev-vdW-DF2": -0.19, "PBE0-D3(BJ)": -0.25, "r²SCAN": 0.0}, "r²SCAN+rVV10": {"zero-point_energy_above_the_free_gas's_eV": 0.06, "gas's_wavenumbers_per_cm": [80, 150, 170, 180, 220, 250, 1310, 1320, 1320, 1550, 1550, 3020, 3140, 3150, 3150], "gas's_bonds_Å": [1.09, 1.091, 1.091, 1.091], "nearest_contacts_Å": "H···O 2.43, H···O 2.64, H···O 2.70, H···O 2.71, H···O 2.75, H···H 2.77", "gas's_Bader_charge": 0.01, "from_its_centre_to_the_untouched_film's_nearest_atom_Å": 3.13, "film's_largest_move_Å": "O 0.12", "film's_strain_energy_eV": 0.03, "film's_bonds_changed": "none", "gas's_atoms_from_its_centre_Å": "C 0.00 0.00 0.00; H -0.70 0.37 0.75; H 0.92 0.58 0.03; H -0.46 0.11 -0.98; H 0.22 -1.05 0.20", "film's_atoms_within_4_Å_of_that_centre": "O -0.62 -1.51 2.77; O 0.07 2.80 1.65; O 0.88 0.56 3.12; O -2.05 -2.57 -0.27; O 1.87 1.51 -2.32; O -0.12 -2.50 -2.21; O -0.68 1.66 -2.85; Si -1.69 -2.45 -1.86; O 2.33 -1.48 -2.18; O -2.32 -1.08 -2.42; Si 0.83 -1.06 3.30; O 1.95 -1.82 2.46; O -3.07 -1.24 1.68; Si 0.76 1.20 -3.44; Si 0.88 2.15 2.92; Si 1.04 -1.79 -3.11; H -3.33 0.78 1.51; O 0.56 -0.38 -3.70; O 3.12 -2.20 0.22; O 3.70 1.30 -0.50"}}}, "run_times": ["r²SCAN+rVV10 relaxation and vibrations of the free gas, in VASP (5 atoms): 632 s on 16 vCPUs (Intel Xeon).", "single points in r²SCAN+rVV10, then rev-vdW-DF2, then r²SCAN, then PBE0-D3(BJ), in VASP, 17 runs (5 to 122 atoms): 166 to 1,909 s each on 16 vCPUs (AMD EPYC, Intel Xeon).", "r²SCAN+rVV10 relaxation of the film alone, in VASP, 10 runs (117 atoms): 204 to 1,055 s each on 16 vCPUs (AMD EPYC, Intel Xeon).", "the search for sites and paths with the learned potential PET-MAD-S 1.6, 5 runs (122 atoms): 3,518 to 9,437 s each on 16 vCPUs (AMD EPYC, Intel Xeon).", "r²SCAN+rVV10 relaxation of the gas at a site, in VASP, 19 runs (122 atoms): 146 to 496 s each on 16 vCPUs (AMD EPYC, Intel Xeon).", "r²SCAN+rVV10 search for the saddle at a top, in VASP, 35 runs (122 atoms): 298 to 1,824 s each on 16 vCPUs (AMD EPYC, Intel Xeon).", "r²SCAN+rVV10 relaxations from both sides of the highest top, in VASP, 5 runs (122 atoms): 1,020 to 1,903 s each on 16 vCPUs (AMD EPYC).", "single points in r²SCAN+rVV10, in VASP, 10 runs (117 atoms): 210 to 415 s each on 16 vCPUs (AMD EPYC, Intel Xeon).", "r²SCAN+rVV10 vibrations of the gas in the held film, in VASP, 10 runs (122 atoms): 1,300 to 2,653 s each on 16 vCPUs (AMD EPYC, Intel Xeon)."]}